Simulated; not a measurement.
{"formula": "Am8Sb3O8", "space_group": "C2/m", "property": "Mössbauer parameters", "of": {"nucleus": "121Sb"}, "method": {"name": "r²SCAN", "program": "dft", "known_error": "In our tests its isomer shifts missed 16 measured ones by 0.5 mm/s on average, and its quadrupole couplings missed 83 measured ones of various elements, three of them Sb's, by 10% in the median."}, "notes": ["The parameters are for atoms at rest. Velocities are for the γ ray of 37.13 keV. The coupling is eQVzz, for the ground level's tabulated quadrupole moment Q of −543 mb (Stone, IAEA, INDC(NDS)-0833, 2021). A site's number counts its element's sites in the structure's order.", "The hyperfine field rests on the calculated magnetic order, leaves out its orbital and dipolar parts, and isn't given as a value. At Sb in Pd₂MnSb it was 15% too large (Phys. Rev. C 13, OSTI 7362589).", "The isomer shift is against InSb, from the density at the nucleus by a straight line that is fitted to the measured shifts of 16 sites. In our tests that line put InSb itself at +0.47 mm/s, and not at zero. How well it ranks similar crystals hasn't been tested.", "Spin–orbit coupling is left out, which can move the gradients at and beside Am and Sb. In our tests it moved some heavy elements' by next to nothing, and Bi's in Bi₂Se₃ by over half.", "The gradients are those of the magnetic state, whose order, uneven filling of the orbitals or slight distortion can give a site a gradient or an asymmetry that the structure's symmetry forbids.", "The remaining notes are on the crystal's structure and ground state.", "Nearly all the compounds of Am from which the hull is built are copies of like elements' compounds, so a missing competing phase is likelier than usual.", "A partly filled 5f shell has several states in r²SCAN, and a calculation can end in one that is up to 0.1 eV per atom above the lowest, with another gap and another ranking of the magnetic orders. In our tests, r²SCAN's volumes for metals with moments on americium ran from 4 to 15% too large. In our tests against measurement, r²SCAN bound trivalent americium too weakly, by about 0.8 eV for each Am atom, and tetravalent by 0.4. So it can make americium divalent where it really isn't.", "The ground state's moments on americium are the spins alone, without the orbital moments that spin–orbit coupling brings. In trivalent americium, the usual kind, the orbital moment cancels the spin, so americium may really have no moment.", "DFT can miss strong correlation in the 5f bands of americium, so the real states at the Fermi level may be quite different.", "Without a U, r²SCAN can turn an insulating oxide or halide with moments into a metal.", "r²SCAN can give a metal moments that are too large, or that the real one lacks, and can choose the wrong order."], "values": {"sites": {"Sb1": {"isomer_shift_mm_per_s": -0.24, "quadrupole_coupling_mm_per_s": -10.81, "Vzz_1e21_V_per_m2": 24.7, "asymmetry": 0.63, "Vzz_axis": "along b", "contact_hyperfine_field_T": null}, "Sb2": {"isomer_shift_mm_per_s": 0.3, "quadrupole_coupling_mm_per_s": -8.35, "Vzz_1e21_V_per_m2": 19.1, "asymmetry": 0.27, "Vzz_axis": "along b", "contact_hyperfine_field_T": null}}, "mean_isomer_shift_mm_per_s": 0.12}, "structure": {"cell": {"a": 13.765, "b": 3.858, "c": 15.274, "beta": 108.23}, "sites": [["Am", "4i", 0.1212, 0, 0.6514], ["Am", "4i", 0.2842, 0, 0.9121], ["Am", "4i", 0.3552, 0, 0.5728], ["Am", "4i", 0.4555, 0, 0.1748], ["Sb", "2a", 0, 0, 0], ["Sb", "4i", 0.1734, 0, 0.2634], ["O", "4i", 0.1202, 0, 0.7978], ["O", "4i", 0.1675, 0, 0.5158], ["O", "4i", 0.2965, 0, 0.0666], ["O", "4i", 0.4722, 0, 0.3553]], "relaxed_in": "r²SCAN", "starting_structure": "a guess, made by putting other elements into another crystal's structure, with its cell estimated from like compounds, by learned potentials and a fit to DFT's volumes"}, "ground_state": {"method": "r²SCAN", "program": "dft", "energy_above_hull_meV_per_atom": 5, "magnetic_order": "ferromagnetic"}, "notes_on_the_results": {"notes": ["At Sb1 the calculation gives a contact hyperfine field of −6.3 T, counted as positive along the crystal's net spin moment.", "At Sb2 the calculation gives a contact hyperfine field of −20.5 T, counted as positive along the crystal's net spin moment.", "By Löwdin's projections, Sb1's valence shell holds 1.51 s and 3.47 p electrons, of which the p orbital along the axis of Vzz holds 1.02 electrons, and the two across it 1.22 each on average; Sb2's valence shell holds 1.45 s and 3.50 p electrons, of which the p orbital along the axis of Vzz holds 1.04 electrons, and the two across it 1.23 each on average. These counts move charge from anions to cations, so they compare only between sites with like neighbours, and to about 0.03 electron. In our tests an imbalance of under 0.2 electron followed the gradient poorly. In a few test crystals an s electron was worth about −19 mm/s of shift, and a p electron +1."]}, "run_times": {"this_property": ["r²SCAN single point with electric field gradients, 2 runs (19 atoms, spin-polarised): 3.0 min (324 k-points) and 6.0 min (540 k-points) on 16 vCPUs (Intel Xeon).", "r²SCAN single point (19 atoms, 384 k-points, spin-polarised): 4.7 min on 16 vCPUs (Intel Xeon).", "Together these used 3.6 vCPU-hours."]}}